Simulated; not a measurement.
{"formula": "La2FePdO6", "space_group": "C2/m", "property": "refractive index and optical absorption", "method": {"name": "r²SCAN+U by independent particles, moved to HSE06's gap, without excitons, local fields, phonons or spin–orbit coupling", "program": "dft", "known_error": "We have no test on magnets, and in our tests on 54 other crystals with direct gaps over 1.2 eV, it missed the refractive index measured below the gap by 3% on average."}, "notes": ["The onsets share the error of HSE06's gap. In our tests on 44 magnetic insulators of 3d metals, HSE06 missed the measured gap, mostly an edge of absorption, by 0.7 eV on average, and was usually too wide.", "Coordinates of k are in the reciprocal axes of the conventional cell.", "The remaining notes are on the crystal's structure and ground state.", "r²SCAN+U can choose the wrong magnetic order, or give one to a crystal that really has none."], "caution": "Some of these results are doubtful; see the notes after them.", "values": {"refractive_index_at_long_wavelengths": 2.54, "electronic_permittivity": 6.45, "refractive_index_at_589_nm": 2.94, "refractive_index_at_589_nm_by_polarisation": {"along b": 2.8, "at 9° from c": 2.86, "nearly perpendicular to the bc plane": 3.15}, "birefringence_at_long_wavelengths": 0.152, "birefringence_at_589_nm": 0.353, "abbe_number": null, "onset_of_direct_absorption_at_1_per_μm_eV": 1.95, "onset_above_band_gap_eV": 0.39, "onset_of_direct_absorption_at_10_per_μm_eV": 3.11, "direct_absorption_at_589_nm_per_μm": 5.6, "efficiency_of_an_ideal_solar_cell_0.5_μm_thick_by_direct_absorption_percent": 18.5}, "structure": {"cell": {"a": 9.901, "b": 5.506, "c": 5.599, "beta": 123.96}, "sites": [["La", "4i", 0.248, 0, 0.7357], ["Fe", "2a", 0, 0, 0], ["Pd", "2d", 0, 0.5, 0.5], ["O", "4i", 0.2325, 0, 0.1404], ["O", "8j", 0.0565, 0.249, 0.3048]], "relaxed_in": "r²SCAN+U (U = 2.5 eV on Fe)", "starting_structure": "a calculated one from the Alexandria database"}, "ground_state": {"method": "r²SCAN+U", "program": "dft", "energy_above_hull_meV_per_atom": 51, "magnetic_order": "ferrimagnetic"}, "notes_on_the_results": {"notes": ["Every transition is moved up by 1.28 eV, which makes the least direct gap 1.86 eV, as in HSE06. The band gap in HSE06 is 1.57 eV, and without phonons nothing is absorbed between the two.", "The transition across r²SCAN+U's least direct gap, at a point near k = (0.59, 0, 0.02), is forbidden or nearly so: its Kane energy 2|p|²/m is under 0.01 eV. The first transition at that point whose mean Kane energy is 1 eV or more lies 1.30 eV higher.", "The polarisations' onsets lie close together: their spread, from where one reaches 1 per μm to where all do, is 0.05 eV.", "Up to 9 eV, the mean ε₂, smoothed by 0.1 eV, has peaks of 2.0 at 2.3 eV, 6.7 at 3.4 eV, 7.3 at 4.3 eV and 4.0 at 6.8 eV.", "Light of 589 nm lies above the direct gap, so the index there is the real part of a complex one, which we haven't tested and which can change fast with the wavelength. The mean index doesn't rise from 656 nm to 486, where it is 2.86 and 2.68, so it has no Abbe number.", "Sunlight (AM1.5G) offers 26.7 mA/cm² above the band gap of 1.57 eV, of which a film 500 nm thick on a mirror, with no reflection at its front, absorbs 16.1 by direct transitions. With only the radiative loss of a perfect absorber with that gap, a film's efficiency would be 18.5%. That is as uncertain as the absorption near the edge.", "The shift exceeds the gap that it corrects, so the strength of the absorption near the edge is uncertain. Where that absorption is strong, the index is uncertain too, even at long wavelengths. In a magnet one shift for all transitions is crude, and those within an ion's own shell, which colour many such crystals, are missing. r²SCAN+U misplaces the f levels of La, so the transitions from or to them are unreliable.", "HSE06 can hold up moments and open a false gap in a compound of a 4d or 5d metal that is really a metal, as many ruthenates and molybdates are.", "The remaining notes are on the crystal's structure and ground state.", "The crystal's relaxation began in space group R-3 with 10 atoms in the primitive cell, and didn't keep that symmetry.", "The crystal has moments on Pd, which has no U, and in our tests on such compounds the gap in r²SCAN+U was typically a third of HSE06's."]}, "run_times": {"this_property": ["HSE06 single point with band energies (10 atoms, 60 k-points, bands at 9 k-points, spin-polarised): 33 s on 16 vCPUs (AMD EPYC).", "r²SCAN+U single point with independent-particle optics (10 atoms, 7×7×7 k-mesh, 111 bands, k·p interpolation between the k-points, spin-polarised): 73 s on 16 vCPUs (AMD EPYC).", "r²SCAN+U single point with independent-particle optics (10 atoms, 7×7×7 k-mesh, 1 k-point for the optics, 48 empty bands, spin-polarised): 54 s on 16 vCPUs (AMD EPYC).", "Together these used 43 vCPU-minutes."]}}